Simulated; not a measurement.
{"formula": "ZnAs2O4", "space_group": "P2_1/c", "property": "relaxed structure and formation energy", "method": {"name": "r²SCAN+rVV10", "program": "dft", "known_error": "On layered crystals in our tests, it missed measured formation enthalpies by 0.08 eV per atom and volumes by 1.9% on average. Its competing phases and elements may have used one too. Put on one zero, their energies agreed within 0.13 meV per atom in nine of ten, but about one magnetic run in fifty ended in another state."}, "notes": ["A learned potential took the relaxation's first steps, and DFT finished it. No distortion of lower symmetry was looked for, except any that an order of spins or orbitals brings, so the crystal may be unstable against one.", "The hull is built from a list of measured and predicted phases of these elements, in the same method. Most of those were relaxed by a learned potential and then loosely by DFT, which in a few left the potential's cell as it was.", "A label such as As1 counts that element's sites, in the structure's order.", "The formation energy is relative to hcp Zn, grey As and O₂ molecules.", "The gap in r²SCAN+rVV10 is typically 20 to 30% too narrow, by our tests."], "values": {"formation_energy_eV_per_atom": -1.437, "energy_above_hull_meV_per_atom": 0, "cohesive_energy_eV_per_atom": 4.18, "band_gap_eV": 3.95, "gap_is_direct": false, "least_direct_gap_eV": 4.1, "density_g_per_cm3": 4.7, "volume_Å3_per_atom": 14.1, "magnetic_order": "none", "dimensions_of_bonding": 2, "is_polar": false, "nearest_neighbours_Å": {"As–O": 1.76, "Zn–O": 1.95}, "neighbours": {"Zn": "4 O (1 at 1.95, 1 at 1.96 and 2 at 1.97 Å) [ZnO₄ tetrahedron, angles 100 to 119°]", "As1 and As2": "3 O at 1.76 to 1.82 Å [AsO₃ trigonal pyramid]", "O1 and O4": "1 As at 1.76 to 1.77 Å and 2 Zn at 1.95 to 1.97 Å", "O2 and O3": "2 As at 1.80 to 1.82 Å (122 to 123° apart)"}, "shortest_distances_of_other_pairs_Å": {"Zn–Zn": 3.34}, "lowest_mixture_of_other_formulas": [{"formula": "Zn3As2O6", "space_group": "P2_1/c", "share_of_atoms": 0.524, "formation_energy_eV_per_atom": -1.533, "structure_is_from": "the Materials Project"}, {"formula": "As2O3", "space_group": "P2_1/c", "share_of_atoms": 0.476, "formation_energy_eV_per_atom": -1.299, "structure_is_from": "the Materials Project"}], "energy_above_that_mixture_meV_per_atom": -16}, "measured": ["Measured at an unlisted temperature: a = 4.542 Å, b = 5.022 Å, c = 17.597 Å and β = 90.81° (Ghose et al., American Mineralogist 72, 629, 1987; COD 9001071). The relaxed volume is 1.6% smaller. In the measured cell, the relaxed fractional coordinates put every atom within 0.04 Å of its measured place.", "Measured: density 4.62 g/cm³ (leiteite, single crystal).", "Measured: volume 14.33 Å³/atom (diffraction)."], "structure": {"cell": {"a": 4.531, "b": 4.989, "c": 17.469, "beta": 91.07}, "sites": [["Zn", "4e", 0.2452, 0.0122, 0.2487], ["As", "4e", 0.0094, 0.7267, 0.0906], ["As", "4e", 0.4926, 0.7175, 0.9068], ["O", "4e", 0.0093, 0.2346, 0.8091], ["O", "4e", 0.1097, 0.6204, 0.9117], ["O", "4e", 0.3915, 0.6295, 0.0836], ["O", "4e", 0.496, 0.2372, 0.6936]], "relaxed_in": "r²SCAN+rVV10", "before_relaxation": {"source": "a measured one from the Crystallography Open Database", "space_group": "P2_1/c", "cell": {"a": 4.542, "b": 5.022, "c": 17.597, "beta": 90.81}, "sites": [["Zn", "4e", 0.2453, 0.0131, 0.2489], ["As", "4e", 0.0107, 0.7249, 0.092], ["As", "4e", 0.492, 0.7136, 0.9056], ["O", "4e", 0.009, 0.2384, 0.8108], ["O", "4e", 0.1078, 0.619, 0.9111], ["O", "4e", 0.3935, 0.63, 0.0847], ["O", "4e", 0.493, 0.2376, 0.6928]]}}, "notes_on_the_results": {"notes": ["Through its 4 O, Zn shares corners with 4 Zn (Zn–O–Zn 117 to 120°) and 4 As. Through its 3 O, each As shares corners with 2 Zn and 2 As (As–O–As 122 to 123°).", "The strongest bonds, judged by their lengths, form layers, and the shortest contact between those is As–O at 3.16 Å.", "An estimate puts this formula's other structure higher. It rests on a stored DFT result in the DFT code's r²SCAN+D4, shifted by a fit to the scale of the DFT code's r²SCAN+rVV10. Only the shift depends on a structure that a learned potential relaxed.", "No moments survive from a start with parallel spins.", "The band gap is indirect, from Γ to a point near k = (0.37, 0.45, −0.12). The least direct gap lies at a point near k = (0.37, 0.45, −0.18). Here k is in the reciprocal axes of the conventional cell."]}, "run_times": {"relaxation_and_ground_state": ["r²SCAN+rVV10 single point (28 atoms, 24 k-points, spin-polarised): 55 s on 4 vCPUs (Intel Xeon Platinum 8259CL).", "r²SCAN+rVV10 relaxation (28 atoms, 24 k-points, 9 steps): 51 s on 4 vCPUs (Intel Xeon 6975P-C).", "r²SCAN+rVV10 relaxation (28 atoms, 96 k-points, 2 steps): 3 s on one H100 GPU.", "r²SCAN+rVV10 single point with band energies (28 atoms, 24 k-points, bands at 63 k-points): 16 s on 16 vCPUs (AMD EPYC).", "r²SCAN+rVV10 single point with band energies, 2 runs (28 atoms, 24 k-points): 43 s (bands at 51 k-points) and 50 s (bands at 32 k-points) on 4 vCPUs (Intel Xeon).", "Together these used 18 vCPU-minutes and 3 s of an H100."]}}